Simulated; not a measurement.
{"formula": "SrCaSn2O6", "space_group": "Pmc2_1", "property": "band gap", "method": {"name": "HSE06, without phonons or spin–orbit coupling, but for the values that name the coupling", "program": "dft", "known_error": "In our tests on 31 oxides and halides of Zn, Cd, Ga, In, Ge, Sn or Sb, HSE06's gap was nearly always narrower than the measured one, by 0.55 eV on average."}, "notes": ["The change that spin–orbit coupling makes to the gap is from HSE06 made self-consistent with it.", "Coordinates of k are in the reciprocal axes of the conventional cell."], "structure": {"cell": {"a": 8.005, "b": 5.616, "c": 5.712}, "sites": [["Sr", "2a", 0, 0.239, 0], ["Ca", "2b", 0.5, 0.2577, 0.0863], ["Sn", "4c", 0.2545, 0.2491, 0.5389], ["O", "2a", 0, 0.324, 0.5545], ["O", "2b", 0.5, 0.1536, 0.5022], ["O", "4c", 0.2125, 0.0443, 0.2457], ["O", "4c", 0.3022, 0.4547, 0.8321]], "relaxed_in": "r²SCAN", "starting_structure": "a calculated one from the Open Quantum Materials Database"}, "values": {"band_gap_eV": 3.82, "gap_type": "indirect", "valence_top_at": "zone-boundary point k = (0, 0.5, 0.5)", "conduction_bottom_at": "Γ", "least_direct_gap_eV": 3.92, "least_direct_gap_at": "Γ", "band_gap_with_spin_orbit_eV": 3.83, "least_direct_gap_with_spin_orbit_eV": 3.92}, "ground_state": {"method": "r²SCAN", "program": "dft", "energy_above_hull_meV_per_atom": 11, "band_gap_eV": 2.9, "band_gap_with_spin_orbit_eV": 2.9, "magnetic_order": "none"}, "run_times": {"this_property": ["HSE06 single point (20 atoms, 32 k-points): 24 s on 16 vCPUs (AMD EPYC).", "HSE06 single point with band energies (20 atoms, 18 k-points, bands at 1 k-point): 14 s on 16 vCPUs (AMD EPYC).", "HSE06+SOC single point with band energies (20 atoms, 18 k-points, bands at 1 k-point): 53 s on 32 vCPUs (AMD EPYC).", "Together these used 38 vCPU-minutes."]}}